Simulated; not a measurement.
{"formula": "LiNbO3", "space_group": "Pnma", "property": "effective masses", "method": {"name": "r²SCAN without spin–orbit coupling or phonons, as the bare bands' conductivity masses, averaged over each edge's carriers at 300 K", "program": "The DFT code and BoltzTraP2 26.3.1", "known_error": "We have no test on bands as narrow as its holes', whose masses depend strongly on the functional, and whose real carriers often hop as small polarons, while in our tests the electrons' masses of 12 semiconductors were 8% off HSE06's."}, "notes": ["A carrier's mass is the harmonic mean over directions.", "The distance to the next band is the least at one k-point, among the states within 0.1 eV of the edge.", "Coordinates of k are in the reciprocal axes of the conventional cell.", "The remaining notes are on the crystal's structure and ground state.", "The gap in r²SCAN is typically 20 to 30% too narrow, by our tests."], "structure": {"cell": {"a": 5.411, "b": 7.534, "c": 5.174}, "sites": [["Li", "4c", 0.0055, 0.25, 0.4994], ["Nb", "4a", 0, 0, 0], ["O", "4c", 0.4662, 0.25, 0.6177], ["O", "8d", 0.1903, 0.5597, 0.6843]], "relaxed_in": "r²SCAN", "starting_structure": "a calculated one from the Open Quantum Materials Database"}, "values": {"electron_mass_mₑ": 0.67, "electron_masses_by_direction_mₑ": {"along b": 0.53, "along a": 0.74, "along c": 0.82}, "electron_density_of_states_mass_mₑ": 1.7, "effective_density_of_conduction_states_at_300_K_per_cm3": 5.7e+19, "conduction_bottom_at": "Γ", "distance_to_the_next_conduction_band_eV": 0.0, "hole_mass_mₑ": 3.1, "hole_masses_by_direction_mₑ": {"along b": 1.6, "along a": 4.9, "along c": 7.4}, "hole_density_of_states_mass_mₑ": 12, "effective_density_of_valence_states_at_300_K_per_cm3": 1e+21, "valence_top_at": "near k = (0.13, 0.33, 0.22)", "distance_to_the_next_valence_band_eV": 0.0}, "ground_state": {"method": "r²SCAN", "program": "dft", "energy_above_hull_meV_per_atom": 38, "magnetic_order": "none"}, "notes_on_the_results": {"notes": ["The remaining notes are on the crystal's structure and ground state.", "The crystal lies 38 meV per atom above another structure of this formula, a measured one (COD 2101175) in space group R3c."]}, "run_times": {"this_property": ["r²SCAN single point with band energies, 6 runs (20 atoms, 54 k-points): from 7 s (bands at 54 k-points) to 16 s (bands at 320 k-points) on 16 vCPUs (AMD EPYC), summing to 76 s.", "r²SCAN single point with band energies (20 atoms, 54 k-points, bands at 1 k-point): 9 s on 4 vCPUs (AMD EPYC).", "BoltzTraP2, band interpolation and Boltzmann transport (20 atoms, 16 bands, 809 irreducible k-points): 36 s on 4 vCPUs (AMD EPYC).", "Together these used 23 vCPU-minutes."]}}